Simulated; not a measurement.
{"formula": "InVO4", "space_group": "Cmcm", "property": "relaxed structure and ground state", "method": {"name": "r²SCAN+D3", "program": "dft", "in_general": "The crystal is relaxed with density functional theory in a plane-wave PAW code, using r²SCAN+D3, with spin. That is r²SCAN, a meta-GGA functional, with the D3(BJ) correction for dispersion forces. DFT starts from a learned potential's guess (PET-MAD or PET-OMat) where that lies near the starting structure, and from the starting structure too where the guess goes far. A few collinear magnetic orders are tried wherever a moment survives, and the relaxation keeps the starting symmetry unless such an order lowers it. All this is at 0 K, for perfectly ordered crystals, without zero-point energy, spin–orbit coupling or a Hubbard U. D3 adds an attraction between pairs of atoms, whose strength goes by their elements and their numbers of neighbours. It is used with Becke–Johnson damping and without its three-body term. D4 has one, but its pair terms differ too, since they depend on charges and have other fitted numbers. In the binding between layers, chains or molecules, that difference outweighed the triples in about half of 38 crystals that we compared. For some elements the pairs' strength can change abruptly with the number of neighbours, which put steps of up to 75 meV per atom in the energies of their measured crystals as we scaled the cells. Such steps turned up with Cr, Mn, Fe, Co, Ni, Ge, Mo, Tc, Ru, Pd, In, Sn, W, Re, Tl and Pb, though seldom with some of them."}, "notes": ["The dispersion term of r²SCAN+D3 can change abruptly with an atom's number of neighbours. As we scaled measured crystals' cells, this put steps of up to 5 meV per atom in the energies of some with In. We didn't check this crystal or its elements' references for such a step. One could make its cell and energy wrong."], "values": {"volume_Å3_per_atom": 13.39, "density_g_per_cm3": 4.75, "formation_energy_eV_per_atom": -2.282, "band_gap_eV": 3.6, "least_direct_gap_eV": 3.6, "magnetic_order": "none"}, "structure": {"cell": {"a": 5.741, "b": 8.46, "c": 6.617}, "sites": [["In", "4a", 0, 0, 0], ["V", "4c", 0, 0.3617, 0.25], ["O", "8f", 0, 0.2497, 0.0443], ["O", "8g", 0.2432, 0.9774, 0.25]], "relaxed_in": "r²SCAN+D3", "starting_structure": "a measured one from the Crystallography Open Database", "before_relaxation": {"space_group": "Cmcm", "cell": {"a": 5.765, "b": 8.542, "c": 6.592}, "sites": [["In", "4a", 0, 0, 0], ["V", "4c", 0, 0.3626, 0.25], ["O", "8f", 0, 0.2503, 0.0434], ["O", "8g", 0.2407, 0.9787, 0.25]]}}, "measured": ["Measured at an unlisted temperature: a = 5.765 Å, b = 8.542 Å and c = 6.592 Å (Touboul and Tolédano, Acta Crystallographica B 36, 240, 1980; COD 2106117). The relaxed volume is 1.0% smaller. In the measured cell, the relaxed fractional coordinates put every atom within 0.02 Å of its measured place."], "notes_on_the_results": {"notes": ["Relaxed InVO₄: space group Cmcm, 12 atoms in the primitive cell, 13.39 Å³ per atom, 4.75 g/cm³", "Neighbours: In has 6 O (2 at 2.13 and 4 at 2.17 Å) [InO₆ octahedron, angles 80 to 100°]. V has 4 O (2 at 1.66 and 2 at 1.77 Å) [VO₄ tetrahedron]. O1 has 1 V at 1.66 Å and 1 In at 2.13 Å (V–O–In 133°). O2 has 1 V at 1.77 Å and 2 In at 2.17 Å. The shortest In–In distance is 3.31 Å and In–V 3.48 Å.", "Formation energy: −2.282 eV per atom, from fcc In (space group Fm-3m, not its usual form), bcc V (space group Im-3m) and O₂ molecules.", "Magnetism: no moments survive from a start with parallel spins.", "Band gap (r²SCAN+D3): 3.60 eV, direct, at the zone-boundary point k = (0, 1, 0). Here k is in the reciprocal axes of the conventional cell."]}, "run_times": {"this_calculation": ["r²SCAN+D3 single point, 2 runs (12 atoms): 25 s (240 k-points) and 26 s (60 k-points, spin-polarised) on 4 vCPUs (Intel Xeon).", "r²SCAN+D3 relaxation (12 atoms, 60 k-points, 8 steps): 25 s on 4 vCPUs (AMD EPYC).", "r²SCAN+D3 single point with band energies, 2 runs (12 atoms, 60 k-points): 5 s (bands at 4 k-points) and 26 s (bands at 79 k-points) on 4 vCPUs.", "s-dftd3, D3 dispersion energies at several volumes (12 atoms): 1 s on 4 vCPUs (AMD EPYC).", "Together these used 7.2 vCPU-minutes."]}}